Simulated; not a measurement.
{"formula": "NaHg2UCl6", "space_group": "Fm-3m", "property": "magnetic ground state among collinear orders", "method": {"name": "r²SCAN+U (U = 1 eV on uranium)", "program": "dft", "known_error": "On oxides and halides of Ce and uranium we have tested it on only two measured magnets, which are too few to give its error."}, "notes": ["The moments are spins alone, and a site's is that within a sphere whose radius is about 0.4 of its atom's shortest bond.", "The values with spin–orbit coupling rest on a further run, with no atom moved and the spins started along c. All the others leave it out. A small change in an actinide's spin doesn't show that the coupling matters little.", "The moments on uranium are the spins alone, without the orbital moment, which opposes the spin and is usually as large or larger. The real moments on uranium, and their order, may be quite different, or they may vanish.", "In our tests on UO₂, CeO₂ and CeF₃, the gap in r²SCAN+U was about 1 to 3 eV too narrow (against the measured gaps in Chen and Kaltsoyannis, J. Phys. Chem. C 126, 11426, 2022; Lukens et al., Chemical Science, 2023; and Itoh et al., Journal of Luminescence, 2009)."], "caution": "Some of these results are doubtful; see the notes after them.", "values": {"magnetic_order": "ferromagnetic", "kind_of_order_is_decided_in_this_method": false, "net_moment_μB_per_formula_unit": 1.0, "magnetisation_T": 0.037, "site_moments_μB": {"U": 1.15, "Cl": -0.04}, "with_spin_orbit": {"sizes_of_spin_moments_μB": {"U": 1.04}, "net_spin_moment_μB_per_formula_unit": 0.93}, "without_it_on_the_same_k_points": {"sizes_of_spin_moments_μB": {"U": 1.15}, "net_spin_moment_μB_per_formula_unit": 1.0}, "list_of_orders": [{"order": "parallel spins", "energy_meV_per_magnetic_atom": 0}, {"order": "spins opposed in half of the U–U pairs at 7.64 Å", "energy_meV_per_magnetic_atom": 0.6}, {"order": "spins opposed in 2/3 of the U–U pairs at 7.64 Å", "energy_meV_per_magnetic_atom": 0.8}, {"order": "no moments", "energy_meV_per_magnetic_atom": 901}]}, "structure": {"cell": {"a": 10.811}, "sites": [["Na", "4a", 0, 0, 0], ["Hg", "8c", 0.25, 0.25, 0.25], ["U", "4b", 0.5, 0.5, 0.5], ["Cl", "24e", 0.2654, 0, 0]], "relaxed_in": "r²SCAN+U (U = 1 eV on uranium)", "starting_structure": "a calculated one from the Alexandria database"}, "ground_state": {"method": "r²SCAN+U", "program": "dft", "energy_above_hull_meV_per_atom": 152}, "notes_on_the_results": {"notes": ["By their coarse meshes of k-points, the list's energies can be several meV off.", "The magnetic order is undecided, since the lowest states are too close to rank with confidence. One of them has opposed spins and no net moment, and the values are for another. The spins lie 7.6 Å or more apart and hardly couple, so they would be paramagnetic at all but the lowest temperatures.", "This is the lowest state found from four collinear starts. The list's distances and energies, per U, are from rougher runs with fewer k-points, on the structure relaxed from parallel spins. With the full k-points, and relaxed only where that promised a gain, the best other state lies 0.6 meV per U higher. The gap depends on the order: in r²SCAN+U and on the same k-points, another state, with opposed spins and no net moment, has a gap that is 0.05 eV wider. In the list, the state at +901 is a metal.", "The electrons with a U may settle in several states, and this is the lowest that a search found in this cell."]}}